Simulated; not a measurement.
{"material": "amorphous SiO₂/largely crystalline HfO₂ with an oxide layer of 75% Lu and 25% Rb", "family": "dipole layers between amorphous silica and largely crystalline hafnia", "design": {"dopant": "Rb", "codopant": "Lu", "share": 75}, "added_cations_1e14_per_cm2": {"Lu": 5.44, "Rb": 1.81}, "method": "Learned potentials made this structure. NEP89 quenched the two films, and PET-MAD relaxed them, and then, with every mass set to 25 u, melted the middle of the stack at 5000 K, held it at 3200 K for 4.5 ps, cooled it to 1400 K in 9 ps and then to 100 K, and relaxed it. r²SCAN at 500 eV (PAW, Γ point, dipole correction) then relaxed it for up to 12 steps, towards 0.12 eV/Å. Atoms tagged 0 stayed where the potentials put them, and those tagged 2 moved as one body. The undoped stacks' and crystalline oxides' values were calculated beforehand in the DFT code, with the same PAW files. A threshold shift is the vacuum step of a blank, which is the same stack with a layer of HfO₂, less this stack's.", "check_against_measurements": "This method missed its check: for six elements, differences between mean shifts were 0.32 V off, where 0.25 was allowed and predicting no change gives 0.44. That supports a large change's direction, and not its size. The other quantities are unchecked. No measured shift was compared for Lu. No measured shift was compared for Rb.", "limits": "There is no silicon channel, gate metal or fixed charge, and the layer was put at the interface by hand. The potentials have no explicit long-range electrostatics. PET-MAD's energies favour large dipoles more than r²SCAN's do, so it probably exaggerates differences between layers. The slab's free faces can set its gap. The melt's height is fixed by an assumed volume for each oxide, which the added thickness mostly repeats.", "note": "This is one small glass. Its step scatters from glass to glass by 0.6 to 1.2 V, depending on the layer, so only the mean of many is a prediction. A state's shares are as the DFT code divides it among the atoms, and another division would give other shares.", "zero_of_the_shifts": "The blank only adds HfO₂ to HfO₂, which should shift nothing, yet its vacuum step lies 0.26 ± 0.05 V from that of the stack with no layer, for an unknown cause. So the zero of these shifts is unsure by about that much, and those from the blank were mostly more negative than the measured ones.", "threshold_shift_of_all_cells_V": {"mean": -0.663, "standard_error": 0.092, "cells": 127, "mean_from_the_stack_with_no_layer": -0.401}, "r2SCAN": {"vacuum_step_hafnia_less_silica_eV": -1.028, "slab_gap_eV": 3.543, "highest_filled_state_shares": {"Si": 0.02, "O": 0.92, "Hf": 0.0, "Lu": 0.05, "Rb": 0.0}, "lowest_empty_state_shares": {"Si": 0.01, "O": 0.46, "Hf": 0.46, "Lu": 0.06, "Rb": 0.01}, "threshold_shift_V": -0.824, "largest_force_left_eV_per_angstrom": 0.156, "dopants": {"Lu": {"effective_coordination_number": 4.74, "oxygen_bond_angstrom": 2.18, "share_of_its_oxygens_on_Si": 0.54, "share_of_its_oxygens_on_Hf": 0.54}, "Rb": {"effective_coordination_number": 6.12, "oxygen_bond_angstrom": 2.973, "share_of_its_oxygens_on_Si": 0.75, "share_of_its_oxygens_on_Hf": 0.25}}, "Si_O_Si_bridges": 41, "oxygens_on_one_Si": 14, "O_O_bonds": 0}, "structure_from_the_learned_potentials": {"cell_angstrom": [10.5, 10.5, 29.0], "elements": "Si Si Si O O O O O Si O O O O O O O O O Si O Si O O O Si O O O O O Si O Si O O Si Si O Si Si Si O O O Si O O O Si O O Si O Si Si O O O O O O O O Si O O O Si Si O Si Si Hf O O Hf Hf O Hf O O O O O O Hf O Hf O Hf Hf O O Hf Hf O O O O Hf O O Hf O O O O Hf Hf Hf O Hf O O O O O Hf O O O O O Hf O Hf Hf O Hf O O O Hf O Hf O O O O O Hf O O O Lu Rb O O Lu Rb Lu O Lu O O O O Lu O O Lu O", "tags": "101000110010010110110100101010110101100011110110011011010001100101011000122122212221121222221212122211121121112211112121112121221111222221211121111111111111111111", "positions_angstrom": [[6.295, 9.193, 10.512], [5.356, 6.507, 5.84], [5.679, 1.366, 9.084], [4.18, 5.397, 5.679], [1.628, 4.806, 5.607], [1.114, 8.47, 7.774], [2.0, 10.141, 12.352], [5.279, 2.054, 10.481], [8.049, 5.33, 6.052], [6.78, 2.412, 8.505], [9.864, 8.693, 14.599], [6.089, 2.103, 5.988], [2.906, 4.525, 7.903], [9.81, 10.049, 12.37], [0.042, 10.028, 5.975], [10.178, 4.182, 11.469], [4.994, 3.601, 12.4], [6.75, 5.894, 5.247], [2.974, 5.58, 9.152], [7.672, 8.571, 10.962], [1.043, 8.726, 6.182], [5.372, 8.043, 9.796], [2.514, 9.02, 5.623], [9.442, 9.755, 8.308], [0.271, 1.98, 9.391], [4.476, 9.098, 7.526], [3.491, 6.193, 16.075], [7.927, 3.803, 6.56], [0.63, 1.428, 14.244], [8.487, 1.21, 6.757], [8.834, 3.774, 10.539], [0.674, 1.038, 10.593], [0.017, 8.71, 8.932], [7.877, 6.623, 13.906], [3.513, 2.834, 5.966], [0.663, 10.214, 11.498], [4.612, 1.496, 16.402], [0.571, 7.324, 5.521], [4.574, 1.642, 6.339], [4.758, 7.742, 8.36], [6.12, 2.652, 11.739], [7.478, 3.483, 11.348], [6.319, 10.421, 9.41], [4.628, 0.038, 14.135], [0.358, 5.767, 5.96], [9.251, 2.468, 9.682], [0.726, 9.041, 10.339], [5.62, 6.753, 7.423], [9.351, 6.058, 8.486], [1.575, 5.666, 10.042], [8.726, 5.009, 9.53], [4.083, 9.208, 5.945], [4.025, 5.16, 10.371], [1.18, 4.266, 10.808], [9.804, 0.37, 7.179], [9.702, 7.374, 9.293], [4.896, 7.964, 5.221], [0.142, 5.61, 7.581], [4.504, 1.344, 7.944], [7.304, 9.861, 13.864], [3.998, 5.674, 13.192], [0.369, 1.413, 7.884], [4.37, 0.25, 5.522], [3.861, 4.682, 11.955], [9.456, 5.36, 5.225], [1.274, 3.226, 9.583], [3.315, 7.041, 8.526], [7.698, 5.636, 15.161], [5.942, 0.006, 13.222], [8.207, 6.273, 7.372], [3.06, 4.377, 6.28], [7.349, 2.369, 6.969], [6.311, 5.777, 18.302], [9.821, 5.355, 23.723], [6.325, 8.162, 23.778], [7.996, 8.294, 19.8], [1.075, 9.313, 23.347], [9.823, 0.104, 23.724], [8.072, 4.062, 23.352], [7.908, 7.106, 18.246], [1.073, 7.843, 21.957], [1.072, 5.318, 21.765], [2.822, 5.355, 23.719], [9.858, 1.94, 20.159], [3.848, 9.692, 18.615], [2.823, 1.479, 22.249], [2.168, 7.846, 17.593], [8.075, 9.312, 23.352], [6.32, 2.912, 23.779], [6.322, 1.476, 22.254], [1.072, 4.063, 23.347], [8.071, 2.591, 21.965], [6.279, 6.975, 20.169], [2.824, 6.729, 22.249], [8.04, 3.291, 19.689], [4.581, 0.068, 21.766], [4.737, 7.252, 18.158], [2.824, 8.165, 23.774], [4.578, 5.319, 21.767], [4.573, 4.062, 23.349], [2.905, 1.838, 20.147], [2.21, 8.997, 15.156], [1.05, 8.119, 19.368], [8.074, 7.842, 21.963], [8.618, 9.912, 18.826], [4.644, 4.586, 17.953], [8.072, 5.315, 21.768], [3.005, 5.856, 17.988], [9.536, 5.775, 17.935], [0.486, 8.743, 16.156], [4.576, 7.843, 21.96], [9.821, 1.476, 22.251], [2.859, 4.377, 19.69], [1.05, 10.067, 18.943], [9.755, 4.462, 19.662], [7.891, 4.53, 18.038], [8.072, 0.066, 21.769], [2.665, 0.805, 18.461], [6.322, 5.353, 23.726], [1.082, 2.199, 18.185], [8.23, 1.964, 18.123], [6.42, 6.104, 16.183], [1.071, 0.068, 21.765], [9.9, 0.873, 18.359], [9.826, 8.164, 23.775], [4.652, 8.344, 19.843], [4.577, 9.313, 23.349], [1.071, 2.592, 21.958], [1.025, 3.542, 19.731], [5.507, 9.72, 11.844], [6.297, 9.44, 19.786], [3.16, 0.659, 16.437], [6.324, 6.726, 22.253], [4.574, 2.593, 21.959], [9.822, 6.727, 22.25], [6.324, 0.103, 23.728], [2.824, 0.105, 23.717], [10.222, 0.045, 16.491], [2.821, 2.915, 23.773], [6.333, 1.884, 20.12], [4.593, 3.292, 19.668], [2.78, 7.213, 20.048], [9.823, 2.914, 23.776], [10.307, 7.701, 17.741], [9.417, 0.341, 14.359], [2.293, 7.554, 12.461], [5.853, 0.475, 16.516], [9.847, 7.314, 20.163], [6.622, 0.558, 18.476], [0.433, 4.095, 14.407], [3.839, 8.444, 16.444], [6.513, 1.501, 12.783], [2.494, 0.446, 14.203], [2.296, 4.065, 11.98], [6.281, 4.349, 19.885], [4.515, 1.939, 18.084], [1.061, 5.172, 18.06], [4.984, 4.755, 14.98], [9.157, 5.599, 15.983], [4.433, 2.763, 15.464], [8.39, 8.317, 12.898], [7.063, 4.24, 14.669]]}, "structure_after_r2SCAN": {"cell_angstrom": [10.5, 10.5, 29.0], "elements": "Si Si Si O O O O O Si O O O O O O O O O Si O Si O O O Si O O O O O Si O Si O O Si Si O Si Si Si O O O Si O O O Si O O Si O Si Si O O O O O O O O Si O O O Si Si O Si Si Hf O O Hf Hf O Hf O O O O O O Hf O Hf O Hf Hf O O Hf Hf O O O O Hf O O Hf O O O O Hf Hf Hf O Hf O O O O O Hf O O O O O Hf O Hf Hf O Hf O O O Hf O Hf O O O O O Hf O O O Lu Rb O O Lu Rb Lu O Lu O O O O Lu O O Lu O", "tags": "101000110010010110110100101010110101100011110110011011010001100101011000122122212221121222221212122211121121112211112121112121221111222221211121111111111111111111", "positions_angstrom": [[6.374, 9.236, 10.445], [5.356, 6.507, 5.84], [5.674, 1.382, 9.076], [4.18, 5.397, 5.679], [1.628, 4.806, 5.607], [1.114, 8.47, 7.774], [2.068, 10.235, 12.296], [5.254, 2.04, 10.481], [8.049, 5.33, 6.052], [6.78, 2.412, 8.505], [9.925, 9.123, 14.491], [6.089, 2.103, 5.988], [2.906, 4.525, 7.903], [9.854, 10.388, 12.169], [0.042, 10.028, 5.975], [10.155, 4.218, 11.49], [4.992, 3.732, 12.314], [6.75, 5.894, 5.247], [2.944, 5.585, 9.139], [7.778, 8.678, 10.851], [1.043, 8.726, 6.182], [5.41, 8.069, 9.782], [2.514, 9.02, 5.623], [9.442, 9.755, 8.308], [0.308, 2.029, 9.363], [4.476, 9.098, 7.526], [3.5, 6.77, 15.811], [7.927, 3.803, 6.56], [0.739, 1.781, 13.954], [8.487, 1.21, 6.757], [8.842, 3.746, 10.56], [0.994, 1.099, 10.437], [0.017, 8.71, 8.932], [7.962, 6.811, 13.638], [3.513, 2.834, 5.966], [0.766, 10.336, 11.398], [4.557, 2.108, 16.216], [0.571, 7.324, 5.521], [4.574, 1.642, 6.339], [4.758, 7.742, 8.36], [6.059, 2.687, 11.739], [7.484, 3.411, 11.369], [6.338, 10.442, 9.348], [4.696, -0.302, 14.174], [0.358, 5.767, 5.96], [9.281, 2.383, 9.792], [0.73, 9.072, 10.334], [5.62, 6.753, 7.423], [9.351, 6.058, 8.486], [1.572, 5.735, 10.058], [8.744, 4.949, 9.495], [4.083, 9.208, 5.945], [4.023, 5.201, 10.323], [1.137, 4.331, 10.802], [9.804, 0.37, 7.179], [9.713, 7.366, 9.298], [4.896, 7.964, 5.221], [0.142, 5.61, 7.581], [4.504, 1.344, 7.944], [7.424, 9.992, 13.724], [3.87, 5.814, 13.075], [0.369, 1.413, 7.884], [4.37, 0.25, 5.522], [3.811, 4.743, 11.901], [9.456, 5.36, 5.225], [1.162, 3.381, 9.5], [3.315, 7.041, 8.526], [7.73, 5.952, 14.973], [5.971, -0.03, 13.213], [8.207, 6.273, 7.372], [3.06, 4.377, 6.28], [7.349, 2.369, 6.969], [6.329, 6.407, 18.055], [9.828, 6.055, 23.481], [6.331, 8.862, 23.536], [8.012, 8.903, 19.531], [1.081, 10.013, 23.105], [9.83, 0.805, 23.482], [8.078, 4.762, 23.11], [7.951, 7.692, 17.991], [1.08, 8.543, 21.715], [1.078, 6.019, 21.523], [2.828, 6.055, 23.476], [9.868, 2.572, 19.909], [3.829, 10.374, 18.522], [2.83, 2.18, 22.006], [2.202, 8.436, 17.398], [8.081, 10.012, 23.109], [6.326, 3.612, 23.537], [6.328, 2.176, 22.012], [1.079, 4.763, 23.104], [8.077, 3.292, 21.723], [6.305, 7.606, 19.92], [2.83, 7.429, 22.006], [8.04, 3.92, 19.46], [4.588, 0.768, 21.524], [4.778, 7.897, 17.871], [2.83, 8.865, 23.532], [4.585, 6.02, 21.525], [4.58, 4.763, 23.107], [2.855, 2.521, 19.891], [2.172, 9.572, 15.028], [1.081, 8.739, 19.149], [8.08, 8.542, 21.72], [8.607, 10.534, 18.569], [4.659, 5.203, 17.655], [8.078, 6.016, 21.526], [2.997, 6.494, 17.739], [9.56, 6.318, 17.67], [0.507, 9.364, 16.044], [4.582, 8.544, 21.718], [9.827, 2.177, 22.009], [2.879, 5.047, 19.441], [1.013, 10.66, 18.632], [9.785, 5.085, 19.418], [7.887, 5.134, 17.838], [8.078, 0.767, 21.527], [2.636, 1.411, 18.238], [6.329, 6.053, 23.484], [1.065, 2.809, 17.897], [8.21, 2.598, 17.892], [6.504, 6.631, 15.936], [1.078, 0.768, 21.522], [9.864, 1.506, 18.1], [9.832, 8.865, 23.532], [4.667, 8.952, 19.582], [4.583, 10.013, 23.107], [1.077, 3.292, 21.715], [1.06, 4.15, 19.449], [5.568, 9.74, 11.785], [6.311, 10.055, 19.535], [3.164, 1.195, 16.227], [6.331, 7.427, 22.01], [4.58, 3.294, 21.717], [9.828, 7.428, 22.008], [6.33, 0.803, 23.485], [2.831, 0.806, 23.475], [10.126, 0.662, 16.246], [2.827, 3.615, 23.53], [6.323, 2.528, 19.871], [4.592, 3.945, 19.419], [2.807, 7.834, 19.824], [9.83, 3.615, 23.534], [10.344, 8.219, 17.547], [9.465, 0.772, 14.107], [3.254, 8.034, 11.702], [5.854, 1.177, 16.248], [9.858, 8.0, 19.95], [6.608, 1.185, 18.238], [1.007, 4.466, 14.698], [3.93, 8.956, 16.005], [6.254, 1.56, 12.867], [2.583, 0.863, 13.971], [2.297, 4.033, 11.907], [6.264, 4.997, 19.656], [4.467, 2.588, 17.838], [1.097, 5.701, 17.748], [4.952, 5.244, 14.919], [9.206, 5.937, 15.758], [4.23, 3.255, 15.161], [8.629, 8.519, 12.768], [6.984, 4.568, 14.631]]}, "run_times": ["melt and quench of 2 cells with the learned potential PET-MAD, 64 runs (162 atoms): 2,003 to 5,338 s each on 4 vCPUs (AMD EPYC, Intel Xeon).", "r²SCAN relaxation, 128 runs (162 atoms): 145 to 901 s each on 16 vCPUs (AMD EPYC, Intel Xeon).", "HSE06 single point, 4 runs (162 atoms): 586 to 920 s each on 16 vCPUs (AMD EPYC, Intel Xeon)."]}